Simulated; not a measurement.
{"kind": "a ferroelectric domain wall in a random alloy", "material": "Al₀.₄₁₇Ga₀.₅₈₃N", "phase": "wurtzite (P6₃mc), whose non-polar parent has flat hexagonal layers. That phase is assumed, and needn't be the stable one, nor switch in practice", "condition": "on its own relaxed lattice", "wall": "180° wall on (21-30), an IDB* with a kink every 2½ cells, whose step moves those kinks", "method": "Plane-wave PAW DFT at 0 K, with no applied field and no zero-point energy, in the DFT code, whose builds are named with the runs below. The main method is r²SCAN+rVV10, on whose forces the structures were relaxed. The periodic cell has 216 sites and two walls, and is 28 Å long. It holds one random arrangement (number 1), with the guests spread evenly over the planes, and its lattice is the single domain's, relaxed in the host's shape. The wall's energy is the mean of four walls, from two cells in which the domains have changed places, so that the alloy's local preference for either domain cancels. One wall was then put at four places, 1.0 Å apart, which climbing elastic bands join. The learned potential PET-MAD proposed starts and steps. It relaxed 6 shaken copies of each single domain, 11 of each place of the wall and several starting paths for each band, and DFT tried the lowest. A copy of a single domain in which a row had reversed wasn't counted, though in a rich alloy one can be lower. The values in r²SCAN, PBEsol, LDA and HSE06 are single points on the main method's structures, stretched as each one's lattice of the pure host is, which tend to agree better than separate relaxations would. In a rich alloy the pure host's stretch leaves the other methods under stress. The DFT code's energies are on a shifted 2×2×1 k-mesh, at a cutoff of 540 eV (510 in HSE06). Its search for lower electronic states was on for each of those points, which were closed shells, without spin. Each step reverses only two columns, so its barrier goes by the few cations in those, and no mean is given.", "numerical_checks": "One arrangement in a small cell is only a sample. Along one series of AlScN the wall's energy strayed from a smooth trend by up to about 20%. Barriers hold only for the cell that is named, since in AlN eight lone defects' effects on one changed by 100% of their mean size, on average, in a cell of twice the area.", "series": ["The 180° wall on (21-30), an IDB* with a kink every 2½ cells, whose step moves those kinks, in AlN alloyed with Ga, in arrangement 1, changing the share of its Al that is replaced", "The 180° wall on (21-30), an IDB* with a kink every 2½ cells, whose step moves those kinks, in AlN with about 58% of its Al replaced, in arrangement 1, changing the guests"], "lab_check": "No measured barrier or binding energy was found, nor any directly measured wall energy, so those are unchecked. The main method met five of six marks on walls' structure and gap, which were set beforehand. At GaN's (10-10) wall one domain's Ga layers lie 7.5 pm along c from the other's N layers, against a measured 8 ± 1 (7% less), and the wall expands by 4.7 pm, against 0 ± 4, which is the miss (1.7% of the planes' spacing; Labat et al., doi:10.1021/acsnano.5b03857). That plane is lower than (11-20), as is seen. The gap there is unchanged within 0.4%, where luminescence suggests a fall of 0.55% (arXiv:1607.04036). That met its mark only barely, so small changes of a gap shouldn't be trusted. In GaN with 31% Sc, the steps between facing columns are 2% larger for the metals, and 15% smaller for N, than those imaged in a film that its authors modelled at that share (arXiv:2312.08645).", "wall_energy_mJ_per_m2": {"r²SCAN+rVV10": 366, "r²SCAN": 348, "PBEsol": 347, "LDA": 370, "HSE06": 344}, "agreement": "The methods agree on the sign of the wall's energy, and span 7% of the largest value.", "frame": "The wall lies in the xy plane, with the domain A above it and B below, and a step moves it upwards, so that B grows. From the non-polar parent, A's cations are shifted against its anions towards +x, and B's towards −x, and at a 90° wall both towards +z as well. A row is a line of atoms along x.", "steps": [{"band": 1, "cations_in_the_rows_that_reverse": {"Al": 1, "Ga": 3}, "barrier_upwards_and_downwards_eV": {"r²SCAN+rVV10": [1.106, 1.054], "r²SCAN": [1.108, 1.056], "PBEsol": [1.03, 0.983], "LDA": [1.066, 1.025], "HSE06": [1.104, 1.057]}}, {"band": 2, "cations_in_the_rows_that_reverse": {"Ga": 3, "Al": 1}, "barrier_upwards_and_downwards_eV": {"r²SCAN+rVV10": [1.128, 1.138], "r²SCAN": [1.13, 1.14], "PBEsol": [1.052, 1.061], "LDA": [1.093, 1.098], "HSE06": [1.128, 1.137]}}, {"band": 3, "cations_in_the_rows_that_reverse": {"Al": 2, "Ga": 2}, "barrier_upwards_and_downwards_eV": {"r²SCAN+rVV10": [1.384, 1.398], "r²SCAN": [1.388, 1.403], "PBEsol": [1.28, 1.293], "LDA": [1.317, 1.335], "HSE06": [1.375, 1.391]}}], "in_r²SCAN+rVV10": {"lattice_Å": {"a": 3.144, "c": 5.099}, "shift_between_the_domains_as_a_share_of_the_pure_host's": 1.056, "wall's_area_in_the_cell_Å2": 84.8, "pure_host's_wall_energy_mJ_per_m2": 292, "bonds_and_charges": {"about": "An ion's neighbours are the counter-ions within 1.27 times the mean of its three shortest bonds.", "in_a_single_domain": {"Al": {"ions_by_number_of_neighbours": {"4": 45}, "shortest_mean_longest_bond_Å": [1.876, 1.892, 1.908], "least_and_most_Bader_charge": [2.5, 2.5]}, "N": {"least_and_most_Bader_charge": [-2.49, -1.67]}, "Ga": {"ions_by_number_of_neighbours": {"4": 63}, "shortest_mean_longest_bond_Å": [1.927, 1.943, 1.963], "least_and_most_Bader_charge": [1.66, 1.67]}}, "within_2.9_Å_of_the_walls": {"Al": {"ions_by_number_of_neighbours": {"4": 19}, "shortest_mean_longest_bond_Å": [1.85, 1.886, 1.923], "least_and_most_Bader_charge": [2.5, 2.5]}, "N": {"least_and_most_Bader_charge": [-2.31, -1.68]}, "Ga": {"ions_by_number_of_neighbours": {"4": 29}, "shortest_mean_longest_bond_Å": [1.893, 1.936, 1.995], "least_and_most_Bader_charge": [1.66, 1.69]}}}}, "gap_on_the_k-mesh,_which_misses_Γ,_in_a_single_domain_and_with_the_walls_eV": {"r²SCAN+rVV10": [4.18, 4.14], "HSE06": [5.05, 5.01]}, "structure_in_r²SCAN+rVV10": {"about": "The atoms within 2.9 Å of the plane where the domains were joined, in Å.", "cell": [[10.198, 0.0, 0.0], [0.0, 8.319, 0.0], [0.003, 2.967, 27.888]], "atoms": ["Al -0.441 2.378 -2.771", "N 2.704 2.409 -2.817", "Ga 4.653 2.386 -2.790", "N 7.858 2.343 -2.803", "Al 2.089 4.148 -2.428", "N 0.193 4.123 -2.387", "Ga 7.206 4.139 -2.426", "N 5.270 4.190 -2.460", "Al -0.459 7.730 -1.717", "N 2.735 7.727 -1.744", "Ga 4.663 7.735 -1.733", "N 7.854 7.766 -1.741", "Ga 2.106 1.185 -1.463", "N 0.122 1.167 -1.461", "Al 7.247 1.194 -1.443", "N 5.331 1.190 -1.451", "Al -0.437 4.787 -0.734", "N 2.692 4.740 -0.764", "Ga 4.673 4.792 -0.736", "N 7.848 4.751 -0.720", "Ga 2.106 6.511 -0.403", "N 0.111 6.538 -0.382", "Ga 7.234 6.527 -0.401", "N 5.251 6.556 -0.340", "Ga 0.226 1.795 0.382", "N 2.201 1.770 0.373", "Ga 5.380 1.796 0.394", "N 7.366 1.816 0.338", "Ga 2.803 3.526 0.743", "N -0.363 3.578 0.714", "Al 7.923 3.545 0.726", "N 4.777 3.565 0.765", "Al 0.258 7.132 1.408", "N 2.168 7.126 1.431", "Al 5.379 7.135 1.446", "N 7.276 7.146 1.431", "Ga 2.843 0.577 1.728", "N -0.340 0.550 1.736", "Ga 7.923 0.597 1.734", "N 4.789 0.566 1.768", "Ga 0.286 4.167 2.424", "N 2.227 4.131 2.475", "Al 5.380 4.158 2.433", "N 7.270 4.144 2.384", "Ga 2.856 5.936 2.768", "N -0.341 5.968 2.739", "Ga 7.917 5.937 2.770", "N 4.809 5.932 2.777"]}, "run_times": ["r²SCAN+rVV10 relaxation of the unit cell, with starts or steps proposed by the learned potential PET-MAD, and its Berry phases (4 atoms): 26 s on 8 vCPUs (AMD EPYC).", "r²SCAN+rVV10 relaxations and elastic bands of a clean wall in the DFT code, with starts or steps proposed by the learned potential PET-MAD (108 atoms): 710 s on 8 vCPUs (AMD EPYC).", "r²SCAN+rVV10 single points, with a search for lower electronic states (108 atoms): 142 s on 8 vCPUs (AMD EPYC).", "r²SCAN+rVV10 relaxations of the alloy's two single domains, in the DFT code, with starts or steps proposed by the learned potential PET-MAD (216 atoms): 277 s on 8 vCPUs (AMD EPYC).", "r²SCAN+rVV10 relaxations of the alloy with the wall at one place, in the DFT code, with starts or steps proposed by the learned potential PET-MAD, 5 runs (216 atoms): 247 to 333 s each on 8 vCPUs (AMD EPYC).", "r²SCAN+rVV10 elastic bands of one step of the wall, in the DFT code, with starts or steps proposed by the learned potential PET-MAD, 3 runs (216 atoms): 1,255 to 2,164 s each on 8 vCPUs (AMD EPYC).", "r²SCAN+rVV10 single points, with a search for lower electronic states (216 atoms): 550 s on 16 vCPUs (AMD EPYC).", "r²SCAN relaxation of the unit cell, with starts or steps proposed by the learned potential PET-MAD, and its Berry phases (4 atoms): 22 s on 8 vCPUs (AMD EPYC).", "r²SCAN single points, with a search for lower electronic states (216 atoms): 395 s on 16 vCPUs (AMD EPYC).", "PBEsol relaxation of the unit cell, with starts or steps proposed by the learned potential PET-MAD, and its Berry phases (4 atoms): 20 s on 8 vCPUs (AMD EPYC).", "PBEsol single points, with a search for lower electronic states (216 atoms): 313 s on 16 vCPUs (AMD EPYC).", "LDA relaxation of the unit cell, with starts or steps proposed by the learned potential PET-MAD, and its Berry phases (4 atoms): 17 s on 8 vCPUs (AMD EPYC).", "LDA single points, with a search for lower electronic states (216 atoms): 313 s on 16 vCPUs (AMD EPYC).", "HSE06 relaxation of the unit cell, with starts or steps proposed by the learned potential PET-MAD (4 atoms): 19 s on 8 vCPUs (AMD EPYC).", "HSE06 single points, with a search for lower electronic states (216 atoms): 177 s on one H200."]}